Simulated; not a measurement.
{"formula": "SrAs2", "space_group": "P2_1/c", "property": "electric field gradients and quadrupole couplings", "method": {"name": "r²SCAN+rVV10", "program": "dft", "known_error": "In our tests on 74 crystals, 83 quadrupole couplings of various elements lay typically 10% from the measured ones, and within 25% four times in five, though small ones can be far off."}, "notes": ["The gradients are for atoms at rest. Vzz is the tensor's principal value of largest size. A coupling is the size of eQVzz/h, for the isotope's tabulated quadrupole moment Q (Stone, IAEA, INDC(NDS)-0833, 2021). A site's number counts its element's sites in the structure's order."], "caution": "The crystal's structure or ground state is in some doubt; see the notes after the results.", "values": {"sites": {"Sr1": {"Vzz_1e21_V_per_m2": -2.36, "asymmetry": 0.54, "isotope": "87Sr", "quadrupole_coupling_size_MHz": 17.4, "highest_NQR_line_MHz": 2.83}, "Sr2": {"Vzz_1e21_V_per_m2": 1.88, "asymmetry": 0.33, "isotope": "87Sr", "quadrupole_coupling_size_MHz": 13.8, "highest_NQR_line_MHz": 2.29}, "As1": {"Vzz_1e21_V_per_m2": -26.5, "asymmetry": 0.57, "Vzz_axis": "at 89° to its shortest bond (to As)", "isotope": "75As", "quadrupole_coupling_size_MHz": 200, "highest_NQR_line_MHz": 105}, "As2": {"Vzz_1e21_V_per_m2": -27.3, "asymmetry": 0.7, "Vzz_axis": "at 87° to its shortest bond (to As)", "isotope": "75As", "quadrupole_coupling_size_MHz": 206, "highest_NQR_line_MHz": 111}, "As3": {"Vzz_1e21_V_per_m2": -28.5, "asymmetry": 0.53, "Vzz_axis": "at 89° to its shortest bond (to As)", "isotope": "75As", "quadrupole_coupling_size_MHz": 214, "highest_NQR_line_MHz": 112}}}, "structure": {"cell": {"a": 6.44, "b": 12.361, "c": 7.833, "beta": 128.28}, "sites": [["Sr", "2a", 0, 0, 0], ["Sr", "4e", 0.3022, 0.1738, 0.6042], ["As", "4e", 0.1348, 0.6903, 0.8143], ["As", "4e", 0.2932, 0.625, 0.3669], ["As", "4e", 0.4383, 0.5894, 0.145]], "relaxed_in": "r²SCAN+rVV10", "starting_structure": "a guess, made by putting other elements into another crystal's structure, and relaxing or resizing it with learned potentials"}, "ground_state": {"method": "r²SCAN+rVV10", "program": "dft", "energy_above_hull_meV_per_atom": 31, "magnetic_order": "none"}, "notes_on_the_results": {"notes": ["By Löwdin's projections, As1's p orbital along the axis of Vzz holds 1.51 electrons, and the two across it 1.04 each on average; As2's p orbital along the axis of Vzz holds 1.52 electrons, and the two across it 1.03 each on average; As3's p orbital along the axis of Vzz holds 1.53 electrons, and the two across it 1.02 each on average. These counts move charge from anions to cations, so they compare only between sites with like neighbours, and to about 0.03 electron. In our tests such counts followed large changes of a gradient, but not always those of about 10%.", "The remaining notes are on the crystal's structure and ground state.", "Another structure of this formula, one built by analogy with a form of SrSb₂, in space group P2_1/m, lies 5 meV per atom below the crystal.", "At its size, the gap in r²SCAN+rVV10 is typically 20 to 40% too narrow, by our tests, and can be under half the real one."]}, "run_times": {"this_property": ["r²SCAN+rVV10 single point with electric field gradients (18 atoms, 84 k-points): 21 s on 16 vCPUs (AMD EPYC).", "r²SCAN+rVV10 single point (18 atoms, 84 k-points): 23 s on 16 vCPUs (AMD EPYC).", "Together these used 12 vCPU-minutes."]}}